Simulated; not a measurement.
{"material": "amorphous Si₇₈H₁₆N₆ at 2.285 g/cm³", "nominal_atomic_percent": {"H": 16.0, "N": 6.0, "Si": 78.0}, "how_its_cells_were_made": "Learned potentials (NEPs) cooled 6 melts of about 114 atoms (starting temperature 2100 to 2400 K) at 4.5 to 75 K/ps, at the stated density. Of several coolings of each, the amorphous one of lowest energy was annealed by the learned potential PET-MAD. The amorphous ones were 5 from NEP89 and 1 from the NEP fitted to PBEsol. VASP, in r²SCAN+rVV10 without spin, then relaxed each glass's atoms at 0 K. Springs hindered gas molecules from forming while it was hot. The density is an input. So fast a quench leaves far more dangling bonds than a real film has, and the composition may really crystallise or unmix.", "cell": "Number 3 of 6. One cell's values scatter about the glass's.", "atoms_in_the_cell": {"H": 18, "N": 6, "Si": 87}, "structure": {"method": "A learned potential's quench, last relaxed in r²SCAN+rVV10 by our DFT code.", "cubic_cell_side_angstrom": 12.276, "positions_angstrom": {"H": [[5.83, 8.68, 4.12], [7.59, 8.7, 5.57], [6.12, 7.53, 2.32], [7.29, 6.96, 6.68], [8.61, 3.49, 8.1], [4.14, 7.08, 10.73], [8.41, 6.96, 10.73], [4.92, 5.95, 1.13], [4.53, 3.65, 11.29], [3.52, 3.68, 5.74], [4.11, 8.91, 2.5], [6.85, 5.12, 9.8], [9.95, 5.57, 9.05], [5.18, 9.12, 0.6], [6.2, 4.36, 0.38], [8.48, 5.06, 0.32], [7.76, 7.4, 8.88], [6.51, 7.04, 12.11]], "N": [[11.72, 11.81, 9.03], [12.23, 7.14, 11.34], [10.34, 1.49, 10.16], [4.3, 1.38, 0.27], [12.13, 9.6, 10.09], [3.15, 11.54, 1.86]], "Si": [[1.26, 8.57, 5.43], [9.84, 0.25, 3.37], [2.35, 9.37, 12.04], [10.71, 10.56, 9.8], [12.01, 10.1, 2.58], [7.97, 11.29, 3.9], [9.88, 2.63, 3.74], [1.31, 2.43, 3.79], [5.83, 10.44, 0.32], [2.27, 4.45, 0.47], [10.43, 4.74, 10.21], [2.92, 2.22, 1.0], [9.33, 10.02, 8.03], [5.83, 3.01, 3.94], [1.07, 6.67, 10.09], [0.22, 2.41, 7.83], [3.46, 5.54, 3.92], [1.41, 4.61, 4.61], [11.33, 11.22, 4.53], [5.93, 4.72, 8.7], [8.63, 9.18, 4.6], [3.51, 6.06, 1.61], [7.19, 1.78, 11.15], [7.35, 12.19, 9.76], [5.68, 11.46, 6.75], [6.85, 6.35, 2.86], [7.8, 7.76, 11.84], [0.96, 0.25, 4.43], [9.31, 2.78, 10.82], [10.42, 2.42, 0.59], [4.86, 2.2, 11.12], [3.65, 2.11, 3.25], [0.24, 6.17, 3.25], [10.57, 6.21, 4.51], [2.31, 1.43, 7.7], [2.29, 11.57, 11.0], [7.48, 8.85, 8.78], [0.17, 4.38, 6.6], [6.92, 2.26, 5.84], [3.98, 11.92, 0.34], [8.78, 12.27, 7.88], [11.72, 3.01, 2.36], [1.14, 0.72, 0.21], [7.49, 1.1, 1.11], [9.65, 0.32, 1.01], [3.03, 8.01, 10.34], [7.35, 4.74, 1.24], [1.4, 11.74, 2.17], [9.52, 10.85, 11.78], [10.42, 9.62, 6.03], [5.67, 9.25, 7.41], [4.26, 12.16, 3.08], [6.74, 5.58, 6.65], [11.56, 7.61, 6.16], [0.11, 8.84, 11.62], [5.69, 5.23, 4.56], [0.11, 4.94, 1.32], [1.08, 8.36, 3.15], [0.8, 10.77, 9.22], [3.55, 8.85, 8.27], [2.36, 11.95, 6.18], [2.09, 4.66, 10.45], [3.45, 0.89, 9.67], [5.73, 2.55, 7.81], [7.46, 10.02, 10.96], [2.83, 6.74, 7.5], [5.4, 0.39, 8.64], [11.78, 1.77, 11.2], [7.76, 2.9, 2.56], [1.81, 10.02, 7.26], [8.38, 3.91, 6.67], [9.56, 7.45, 1.05], [10.81, 0.93, 8.57], [0.48, 6.43, 7.82], [2.95, 8.33, 1.78], [4.86, 8.85, 5.24], [11.05, 6.07, 12.07], [6.39, 11.67, 2.22], [3.18, 7.3, 5.32], [7.6, 0.08, 5.92], [4.17, 11.08, 5.08], [10.34, 4.13, 5.5], [10.72, 9.41, 0.83], [8.93, 7.27, 3.29], [3.62, 4.95, 8.71], [0.21, 3.5, 9.89], [3.62, 3.22, 7.15]]}}, "density": {"method": "It's an input.", "g_per_cm3": 2.28}, "pressure": {"method": "The static pressure at that density, in r²SCAN+rVV10 by our DFT code.", "known_error": "It was within 1.5 GPa of VASP's in 19 films. It depends on the quench, and isn't a prediction of a deposited film's stress.", "gpa": 4.2}, "thermal_conductivity": {"method": "Calculated by the harmonic theory of Allen and Feldman, in r²SCAN+rVV10 without spin, by our plane-wave PAW DFT code. That relaxed the cell's atoms again at its volume, to 0.003 eV/Å, and found its force constants by perturbation theory, at 500 eV and the k-point (¼, ¼, ¼). They were interpolated to 4×4×4 wavevectors. The long-ranged forces of the Born charges are left out in this cell, where the filled and empty levels at that k-point, which may be a defect's, lie within 0.5 eV, and the levels there are smeared by 0.05 eV. A mode's diffusivity sums its couplings to the others by the heat flux, and we gave that sum's delta function a Gaussian's standard deviation of 1.2 meV, which is four spacings of the lower half of the modes. The modes have Bose–Einstein statistics, and the structure is frozen at every temperature. Anharmonicity, the long free paths of sound waves, any electrons' heat and a film's interfaces are left out.", "known_error": "It failed its check, and can read far too low. For 17 films of silicon nitride, silicon and carbon at room temperature, it gave a median 0.7 of the measured value, and 0.4 to 1.0 for eight in ten. It told them apart no better than one constant does. Hydrogenated silicon came out at a third of the measured value, and a bulk diamond-like carbon at under a tenth. Three carbon films read 0.8 to 1.5 at room temperature, and 0.4 to 0.9 at 100 K.", "cautions": ["Some of these results are doubtful; see the notes after them."], "at_300_k_w_per_m_k": 0.617, "along_x_y_and_z_at_300_k_w_per_m_k": [0.62, 0.59, 0.639], "by_temperature_w_per_m_k": {"100 K": 0.37, "150 K": 0.482, "200 K": 0.549, "250 K": 0.59, "300 K": 0.617, "400 K": 0.647, "500 K": 0.662, "600 K": 0.671}, "notes_on_the_results": {"cautions": ["In this cell, halving or doubling the Gaussian changes the value at 100 K by 12%."]}}, "run_times": ["r²SCAN+rVV10 relaxation, perturbation theory and Allen–Feldman sums in our DFT code (111 atoms): 1,453 s on 16 vCPUs (AMD EPYC)."]}